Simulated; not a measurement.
{"formula": "Zr2InC", "space_group": "P6_3/mmc", "property": "the bulk modulus, at the volume where the RPA's energy is least", "method": {"name": "the RPA on the bulk modulus, starting from the crystal as relaxed in r²SCAN", "program": "VASP 6.6.1; our DFT code", "by_quantity": ["bulk modulus: RPA"], "in_general": "Exact exchange plus correlation in the random-phase approximation (RPA), on r²SCAN's orbitals (usually PBEsol's with Na), at five volumes, without vibrations. The ground state's method gives the curve's shape. Against measurements listed by Goldzak et al. (2022) and Levämäki et al. (2014), it missed on average by 2% for seven simple insulators, 4% for ten nonmagnetic transition metals and 7% for five soft metals. r²SCAN missed by 3, 8 and 6%. VASP gives the exchange and correlation energies, or our DFT code for a soft metal, and the other repeats them only in a separate check. Our own scripts choose the cells, combine and extrapolate the runs, and fit the curve.", "caveats": ["The error is judged from the energies' scatter and their changes with the settings, and from the error of the volume, on which a modulus depends steeply. It leaves out the RPA's own error."]}, "notes": ["VASP calculated the energy by the RPA, with exact exchange, on r²SCAN's orbitals, at 15.07, 16.65, 18.41, 20.34 and 22.48 Å³ per atom. The cell's shape changes as it does under a slight pressure in r²SCAN. At each volume, r²SCAN relaxed the atoms.", "The exact exchange has a correction for the frozen outer core of In, from separate runs with and without those shells in the valence.", "The error is judged from the energies' scatter and their changes with the settings, and from the error of the volume, on which a modulus depends steeply. It leaves out the RPA's own error. The calculations went as far as 50 k-points, with reduced cutoffs on the finest mesh."], "values": {"bulk_modulus_by_the_RPA_in_GPa": 131}, "structure": {"cell": {"a": 3.363, "c": 15.029}, "sites": [["Zr", "4f", "1/3", "2/3", 0.5824], ["In", "2c", "1/3", "2/3", 0.25], ["C", "2a", 0, 0, 0]], "relaxed_in": "r²SCAN", "starting_structure": "a calculated one from the Materials Project"}, "notes_on_the_results": {"notes": ["Bulk modulus by the RPA: 131 ± 10 GPa, at zero pressure and without vibrations. That is at 18.11 Å³ per atom, where its energy is least.", "From the same cells r²SCAN gives 126 GPa, at its own 18.41 Å³ per atom, and 135 at the RPA's volume. The two methods' own moduli differ by no more than the error, so this doesn't settle which is the larger.", "At those volumes the RPA's energy lies 290, 53, 0, 90 and 283 meV per atom above the lowest of them, and r²SCAN's figures are 342, 79, 0, 66 and 242.", "r²SCAN's curve is scaled and tilted to fit the RPA's energies, which scatter about it by 1.8 meV per atom. The symmetry is kept, so nothing here tests whether the crystal is stable."], "on_the_method": {"uncertainty_of_the_calculation": {"bulk modulus": "10 GPa"}}}, "run_times": {"this_calculation": ["Our DFT code, r²SCAN relaxation in a fixed cell, 7 runs (8 atoms, 900 k-points): from 8 s (2 steps) to 18 s (3 steps) on 16 vCPUs, summing to 87 s."]}}